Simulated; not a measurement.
{"formula": "HfFeSi2", "space_group": "Pnma", "property": "plasma frequency and Fermi velocity", "method": {"name": "r²SCAN", "program": "The DFT code and BoltzTraP2 26.3.1", "known_error": "In our tests on 28 metals, its plasma frequencies missed the measured ones by 13% in the median and were mostly too high, most of all in the magnets Fe and FeSn, at 1.7 and 2.6 times the measured."}, "notes": ["BoltzTraP2 interpolated the bands from 1056 irreducible k-points. The sums over the Fermi surface are at 300 K, without spin–orbit coupling. The plasma frequency is Drude's, unscreened. All electrons are taken to have one mean free path λ, which isn't calculated. Correlations that make electrons heavier are left out.", "The remaining notes are on the crystal's structure and ground state.", "r²SCAN puts the magnetic metals Cr, Fe and Co too low in energy beside many of their compounds, so one that has been made can seem unstable, most of all where that element is among its competing phases."], "caution": "The crystal's structure or ground state is in some doubt; see the notes after the results.", "structure": {"cell": {"a": 6.117, "b": 3.903, "c": 9.308}, "sites": [["Hf", "4c", 0.2234, 0.25, 0.1799], ["Fe", "4c", 0.0874, 0.25, 0.9031], ["Si", "4c", 0.257, 0.25, 0.4706], ["Si", "4c", 0.4567, 0.25, 0.8409]], "relaxed_in": "r²SCAN", "starting_structure": "a calculated one from the Alexandria database"}, "values": {"plasma_frequency_eV": 2.01, "rms_fermi_velocity_1e5_m_per_s": 3.35, "resistivity_times_mean_free_path_1e-16_ohm_m2": 42.0, "lowest_plasma_frequency_eV": 0.92, "highest_plasma_frequency_eV": 2.73, "resistivity_times_mean_free_path_along_best_axis_1e-16_ohm_m2": 24.5, "resistivity_times_mean_free_path_along_worst_axis_1e-16_ohm_m2": 197}, "ground_state": {"method": "r²SCAN", "program": "dft", "energy_above_hull_meV_per_atom": 45, "magnetic_order": "none"}, "notes_on_the_results": {"notes": ["The plasma frequency is 2.73 eV along b, 1.96 along a and 0.92 along c, with a root mean square of 2.01. On their own k-mesh, these sums have 0.19 states per eV and atom at the Fermi level.", "The resistivity times λ is 24.5 × 10⁻¹⁶ Ω m² along b, 39.2 along a and 197 along c, with a harmonic mean of 42.0.", "The remaining notes are on the crystal's structure and ground state.", "Another structure of this formula, one from the Materials Project in space group Immm, lies 43 meV per atom below the crystal."]}, "run_times": {"this_property": ["r²SCAN single point with band energies, 7 runs (16 atoms, 210 k-points): from 17 s (bands at 72 k-points) to 57 s (bands at 1,056 k-points) on 16 vCPUs (Intel Xeon), summing to 4.1 min.", "BoltzTraP2, band interpolation and Boltzmann transport, 4 runs (16 atoms): from 3 s (7 bands, 72 irreducible k-points) to 12 s (7 bands, 1,056 irreducible k-points) on 4 vCPUs (AMD EPYC), summing to 23 s.", "Together these used 67 vCPU-minutes."]}}